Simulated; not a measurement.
{"formula": "RbK2LaCl6", "space_group": "R3", "property": "orbital make-up of the electronic states", "method": {"name": "r²SCAN+rVV10, with Löwdin's projections of the states", "program": "our DFT code", "known_error": "In our tests on 61 crystals, our DFT code and VASP agreed within 0.05 eV on a centre and 1 point on a share nine times in ten, but another choice of orbitals often changes a share by 10 to 60% of itself, and typically moves a centre by 0.1 eV, or by 0.3 for an early metal's d and 0.7 for a metal's p."}, "notes": ["Our DFT code projects the states on free atoms' orbitals, made orthogonal by Löwdin's method, and our own script averages over energy, so counts and shares are approximate.", "A shell's centre is the mean energy of the middle 80% of its filled states, over all its element's atoms, and its marks are the means around their 10% and 90% points. Its count includes its share of the bonds, so a formally empty shell has one too.", "Energies are from the valence-band top, and states are counted down to −12 eV, or −17 for Rb 4p, K 3p, La 5d and Cl 3p. A shell may have gaps between its marks, so its centre is a mean and needn't be a level. Weight in a distant band can pull a mark far out, and the centre too.", "The shares of the highest filled and the lowest empty state are means over any states that are degenerate with them. Those within 0.3 eV can differ, since a flatter band nearby can outweigh that state.", "The rest of the states lies in shells that aren't named, such as most elements' outer s, or in no orbital, as between the atoms. Most metals' empty p shells aren't projected on, so their neighbours' counts and shares take in part of that weight.", "The d shell of La is wide enough to take in part of the neighbours' states, so its weight in the filled states can be too high.", "The f shell of La is empty in the free atom, so its count is mixed in from other states, and its weight in the filled states depends much on the projection.", "r²SCAN puts the empty f levels of La too low, so their share of the lowest empty states can be too high.", "These states are calculated without spin–orbit coupling, which would split Rb 4p.", "The remaining notes are on the crystal's structure and ground state.", "The gap of a halide in r²SCAN+rVV10 is typically 25 to 35% too narrow, by our tests."], "structure": {"cell": {"a": 7.797, "c": 19.879}, "sites": [["Rb", "3a", 0, 0, 0], ["K", "3a", 0, 0, 0.2101], ["K", "3a", 0, 0, 0.7217], ["La", "3a", 0, 0, 0.5121], ["Cl", "9b", 0.0417, 0.3366, 0.1099], ["Cl", "9b", 0.0644, 0.6766, 0.2698]], "relaxed_in": "r²SCAN+rVV10", "starting_structure": "a calculated one from the Alexandria database"}, "values": {"filled_shells": {"Rb 4p": {"electrons_per_atom": 6.0, "centre_eV": -7.99, "lower_mark_eV": -8.0, "upper_mark_eV": -8.0}, "K 3p": {"electrons_per_atom": 6.0, "centre_eV": -10.76, "lower_mark_eV": -10.9, "upper_mark_eV": -10.6}, "La 5d": {"electrons_per_atom": 1.5, "centre_eV": null, "lower_mark_eV": null, "upper_mark_eV": -0.8}, "La 4f": {"electrons_per_atom": 0.2, "centre_eV": -0.36, "lower_mark_eV": -0.7, "upper_mark_eV": -0.1}, "Cl 3p": {"electrons_per_atom": 5.6, "centre_eV": -0.59, "lower_mark_eV": -1.3, "upper_mark_eV": -0.1}}, "shares_within_0.3_eV_of_the_valence_band_top_percent": {"Cl 3p": 98, "La 4f": 1, "the rest": 1}, "shares_within_0.3_eV_of_the_conduction_band_bottom_percent": {"La 4f": 97, "Cl 3p": 1, "the rest": 1}, "shares_of_the_highest_filled_state_percent": {"Cl 3p": 98, "the rest": 1}, "shares_of_the_lowest_empty_state_percent": {"La 4f": 99, "the rest": 1}}, "ground_state": {"method": "r²SCAN+rVV10", "program": "our DFT code", "energy_above_hull_meV_per_atom": 71, "magnetic_order": "none"}, "notes_on_the_results": {"notes": ["Part of La 5d lies far down, among the s bands, which pull its lower mark down to −12.8 eV, and can pull its centre too, which comes out at −2.66 eV, so neither is given as a value.", "The highest energy at which Rb 4p holds most of the states is −7.95 eV, and the next band begins 6.50 eV above that. The highest energy at which K 3p holds most of the states is −10.60 eV, and the next band begins 2.55 eV above that."]}, "run_times": {"this_property": ["Our DFT code, r²SCAN+rVV10 single point with density of states (10 atoms, 4×4×4 k-mesh, 9×9×9 k-mesh for the density of states): 40 s on 16 vCPUs (Intel Xeon)."]}}